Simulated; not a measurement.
{"formula": "CrHf3Te8", "space_group": "R-3m", "property": "orbital make-up of the electronic states", "method": {"name": "r²SCAN+rVV10, with Löwdin's projections of the states", "program": "our DFT code", "known_error": "In our tests on 61 crystals, our DFT code and VASP agreed within 0.05 eV on a centre and 1 point on a share nine times in ten, but another choice of orbitals often changes a share by 10 to 60% of itself, and typically moves a centre by 0.1 eV, or by 0.3 for an early metal's d and 0.7 for a metal's p."}, "notes": ["Our DFT code projects the states on free atoms' orbitals, made orthogonal by Löwdin's method, and our own script averages over energy, so counts and shares are approximate.", "A shell's centre is the mean energy of the middle 80% of its filled states, over all its element's atoms, and its marks are the means around their 10% and 90% points. Its count includes its share of the bonds, so a formally empty shell has one too.", "Energies are from the Fermi level, and states are counted down to −17 eV. A shell may have gaps between its marks, so its centre is a mean and needn't be a level. Weight in a distant band can pull a mark far out, and the centre too.", "Densities of states are of both spins, and are converged to about 5%, except beside narrow peaks and in dips. Those at the Fermi level are averaged over about 0.1 eV, so beside a steep edge they take in its tail.", "The rest of the states lies in shells that aren't named, such as most elements' outer s, or in no orbital, as between the atoms. Most metals' empty p shells aren't projected on, so their neighbours' counts and shares take in part of that weight.", "These states are calculated without spin–orbit coupling, which would split Hf 5d and Te 5p.", "The remaining notes are on the crystal's structure and ground state.", "r²SCAN+rVV10 can give a metal moments that are too large, or that the real one lacks, and can choose the wrong order."], "values": {"filled_shells": {"Cr 3d": {"electrons_per_atom": 4.9, "centre_eV": -1.94, "lower_mark_eV": -3.7, "upper_mark_eV": -0.9}, "Hf 5d": {"electrons_per_atom": 2.8, "centre_eV": null, "lower_mark_eV": null, "upper_mark_eV": -1.1}, "Te 5s": {"electrons_per_atom": 1.8, "centre_eV": -10.82, "lower_mark_eV": -11.6, "upper_mark_eV": -7.7}, "Te 5p": {"electrons_per_atom": 4.4, "centre_eV": -2.38, "lower_mark_eV": -4.2, "upper_mark_eV": -0.8}}, "states_at_the_fermi_level_per_eV_per_atom": 0.23, "mean_states_per_eV_per_atom_in_ranges_from_the_fermi_level": {"−1.5 to 0 eV": 0.71, "−0.3 to 0 eV": 0.3, "0 to 0.3 eV": 0.18, "0 to 1.5 eV": 0.32}, "shares_at_the_fermi_level_percent": {"Te 5p": 79, "Hf 5d": 14, "Cr 3d": 4, "Te 5s": 1, "the rest": 2}, "states_at_the_fermi_level_per_eV_per_atom_of_its_element": {"Cr 3d": 0.11, "Hf 5d": 0.13, "Te 5s": 0.003, "Te 5p": 0.28}}, "structure": {"cell": {"a": 7.819, "c": 20.729}, "sites": [["Cr", "3a", 0, 0, 0], ["Hf", "9e", 0.5, 0, 0], ["Te", "6c", 0, 0, 0.2476], ["Te", "18h", 0.1614, 0.8386, 0.0829]], "relaxed_in": "r²SCAN+rVV10", "starting_structure": "a calculated one from the Alexandria database"}, "ground_state": {"method": "r²SCAN+rVV10", "program": "our DFT code", "energy_above_hull_meV_per_atom": 26, "magnetic_order": "antiferromagnetic"}, "notes_on_the_results": {"notes": ["Part of Hf 5d lies far down, among the s bands, which pull its lower mark down to −8.6 eV, and can pull its centre too, which comes out at −2.86 eV, so neither is given as a value.", "Within 1.5 eV of the Fermi level the density of states, per eV and atom and averaged over about 0.1 eV, is highest (1.15) at −1.35 eV. Within 1.5 eV of the Fermi level it is lowest (0.082) at +0.55 eV.", "The remaining notes are on the crystal's structure and ground state.", "The crystal's relaxation began in space group C2/m with 12 atoms in the primitive cell, and ended within 0.03 Å of the higher symmetry of space group R-3m."]}, "run_times": {"this_property": ["Our DFT code, r²SCAN+rVV10 single point with density of states (24 atoms, 75 k-points, 432-point k-mesh for the density of states, spin-polarised): 7.8 min on 16 vCPUs (Intel Xeon)."]}}